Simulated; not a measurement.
{"formula": "RbCuPtSe3", "space_group": "P2_1/m", "property": "electric field gradients and quadrupole couplings", "method": {"name": "r²SCAN+rVV10", "program": "dft", "known_error": "In our tests on 74 crystals, 83 quadrupole couplings of various elements lay typically 10% from the measured ones, and within 25% four times in five, though small ones can be far off."}, "notes": ["The gradients are for atoms at rest. Vzz is the tensor's principal value of largest size. A coupling is the size of eQVzz/h, for the isotope's tabulated quadrupole moment Q (Stone, IAEA, INDC(NDS)-0833, 2021). A site's number counts its element's sites in the structure's order.", "Spin–orbit coupling is left out, which can move the gradients at and beside Pt. In our tests it moved some heavy elements' by next to nothing, and Bi's in Bi₂Se₃ by over half.", "The remaining notes are on the crystal's structure and ground state.", "r²SCAN+rVV10 puts Cu's and Ag's filled d levels too high, so such a compound's gap is typically 0.6 to 1.1 eV too narrow, and can close."], "caution": "Some of these results are doubtful; see the notes after them.", "values": {"sites": {"Rb": {"Vzz_1e21_V_per_m2": -3.32, "asymmetry": 0.85, "isotope": "87Rb", "quadrupole_coupling_size_MHz": 10.7, "highest_NQR_line_MHz": 5.97}, "Cu": {"Vzz_1e21_V_per_m2": -1.83, "asymmetry": 0.82, "Vzz_axis": "along b", "isotope": "63Cu", "quadrupole_coupling_size_MHz": 9.71, "highest_NQR_line_MHz": 5.38}, "Pt": {"Vzz_1e21_V_per_m2": null}, "Se1": {"Vzz_1e21_V_per_m2": -26.5, "asymmetry": 0.44}, "Se2": {"Vzz_1e21_V_per_m2": 21.0, "asymmetry": 0.35}, "Se3": {"Vzz_1e21_V_per_m2": -12.5, "asymmetry": 0.15}}}, "structure": {"cell": {"a": 7.96, "b": 3.892, "c": 10.046, "beta": 111.33}, "sites": [["Rb", "2e", 0.2452, 0.25, 0.1978], ["Cu", "2e", 0.4334, 0.25, 0.9191], ["Pt", "2e", 0.836, 0.25, 0.35], ["Se", "2e", 0.3753, 0.25, 0.6623], ["Se", "2e", 0.7545, 0.25, 0.0812], ["Se", "2e", 0.9483, 0.25, 0.6171]], "relaxed_in": "r²SCAN+rVV10", "starting_structure": "a calculated one from the Open Quantum Materials Database"}, "ground_state": {"method": "r²SCAN+rVV10", "program": "dft", "energy_above_hull_meV_per_atom": 45, "magnetic_order": "none"}, "notes_on_the_results": {"notes": ["In 10²¹ V/m², Vzz comes out as +6.43 (asymmetry 0.78) at Pt. That isn't given as a value, since it's what is left of large parts that cancel, on which our codes have disagreed.", "By Löwdin's projections, Cu's d orbitals hold 9.79 electrons, and dxy + dx²−y² − (dxz + dyz)/2 − dz² is −0.02, with z along the axis of Vzz. These counts move charge from anions to cations, so they compare only between sites with like neighbours, and to about 0.03 electron. A positive imbalance makes Vzz more positive, but uneven p orbitals, which aren't counted, often outweigh it.", "At Rb, Se1, Se2 and Se3, a coarser mesh of k-points may change the gradient by up to a quarter, or by 0.04 × 10²¹ V/m² where it is small.", "Where the asymmetry is near 1, Vzz's sign and axis say little."]}, "run_times": {"this_property": ["r²SCAN+rVV10 single point with electric field gradients, 2 runs (12 atoms): 22 s (320 k-points) and 33 s (672 k-points) on 16 vCPUs (Intel Xeon).", "r²SCAN+rVV10 single point (12 atoms, 320 k-points): 50 s on 16 vCPUs (Intel Xeon).", "Together these used 28 vCPU-minutes."]}}